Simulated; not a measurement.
{"property": "migration barrier of a dopant or an impurity", "host": "InP", "host_structure": "zinc-blende", "guest": "As", "defect": "interstitial As", "charge": 3, "unpaired_electrons": 0, "choice_of_charge": "A rough first look in r²SCAN tried the charges +3, +1, 0 and −1. This one was taken as the lowest of those over part of the gap. It needn't be the stable one at a given Fermi level.", "definition": "The highest point of the lowest path that was found on which the guest can travel without end in at least one direction, counted from the defect's lowest form (a form is a relaxed local minimum), at a fixed charge and spin. As for diffusion in equilibrium, the path needn't pass through that form, though a guest that starts there has to get out of it first. The guest may take a host atom's site while that atom stays beside it (within 3.3 Å for the lowest form, unless the path has a lower one, and about 4.7 Å on the way, or 0.3 Å more in the larger cell). It leaves out the energy to form the defect, and any trapping at others.", "method": "Plane-wave PAW DFT in our DFT code, on the host's r²SCAN lattice, with the supercell fixed and all atoms free. Forms were relaxed from many starts and joined by climbing-image elastic bands, in r²SCAN at 420 eV, in 64 sites with 2×2×2 k-points. The search then went on from its low forms and hops in 216 sites with one mean-value k-point. In all it took 183 relaxations and 137 bands in r²SCAN. r²SCAN's barrier is from single points on the deciding structures, at 520 eV with 2×2×2 k-points. HSE06's adds to each of those the change from r²SCAN to HSE06 in the 64-site cell, where both relaxed the forms and the bands. HSE06 had no search of its own. The barrier has no spin polarisation. Single points at 420 eV, with the searches' k-points, then tested the lowest form and the highest saddle against r²SCAN's triplet and, if that lay under 2.5 eV above, against a start with opposite spins. Warnings about magnetism can come from those. A charged cell has a uniform background, and no correction, which would nearly cancel in a barrier. There is no zero-point, thermal, spin–orbit or added dispersion term.", "known_errors": "Against measured barriers of interstitials, r²SCAN missed 13 in covalent semiconductors, mostly silicon, by 0.11 eV on average (at worst 0.75 too low); 5 of H, Li and He in TiO₂, SnO₂ and In₂O₃ by 0.42 eV on average (at worst 1.15 too low); and 10 loosely measured ones, most in nitrides, by 0.43 eV on average (at worst 1.15 too low). HSE06 did about as well. None was of a halogen or in HfO₂, ZrO₂ or Al₂O₃, and a measured barrier can include trapping or be along a harder direction. The search can miss a lower form or path. A second one, with other random starts and twice the effort, moved 3 of 97 barriers by over 0.1 eV. VASP, on the same structures, came within 0.02 eV of 18 r²SCAN barriers of closed-shell defects in hosts with a gap, on average, and 0.11 at worst.", "migration_barrier_eV": {"r2SCAN": null, "HSE06": null}, "why_null": {"r2SCAN": "At the highest saddle, r²SCAN has a spin-polarised state 0.05 eV lower, in which holes have spread into the host's valence band, so the defect doesn't hold this charge there.", "HSE06": "At the highest saddle, r²SCAN has a spin-polarised state 0.05 eV lower, in which holes have spread into the host's valence band, so the defect doesn't hold this charge there."}, "path": {"about": "Structures and energies here are r²SCAN's as relaxed, before the final single points, and energies count from form A. A letter stands for all of a form's copies by symmetry, and a hop may be taken either way. Up to five of the lowest forms are listed, with those on the path. Other atoms than those named may lie well off their sites.", "forms": {"A": {"r2SCAN_energy_eV": 0.0, "is": "As between the sites. Nearest to the guest are 4 P at 2.48 to 2.49 Å."}, "B": {"r2SCAN_energy_eV": 0.07, "is": "As on a site of P, with a displaced P atom 2.6 Å from it. Nearest to the guest are 1 P at 2.57 Å and 4 In at 2.69 to 2.80 Å."}, "C": {"r2SCAN_energy_eV": 0.28, "is": "As on a site of P, with a displaced P atom 2.4 Å from it. Nearest to the guest are 1 P at 2.41 Å and 4 In at 2.68 to 2.91 Å."}, "D": {"r2SCAN_energy_eV": 0.4, "is": "As between the sites. Nearest to the guest are 3 P at 2.43 Å and 3 In at 2.87 Å."}, "E": {"r2SCAN_energy_eV": 0.59, "is": "As between the sites. Nearest to the guest are 3 P at 2.51 to 2.52 Å, 1 In at 2.70 Å and 3 In at 3.03 Å."}}, "hops": [{"hop": 1, "between": ["A", "D"], "largest_moves": "As by 1.8 Å", "r2SCAN_energies_along_it_eV": [0.0, 0.29, 0.93, 0.57, 0.4], "is_the_highest": true}, {"hop": 2, "between": ["D", "D"], "largest_moves": "As by 1.3 Å", "r2SCAN_energies_along_it_eV": [0.43, 0.61, 0.59, 0.54, 0.4]}], "a_sequence_of_hops_that_repeats": [1, 2, 1], "at_the_highest_saddle": "Nearest to the guest are 3 P at 2.43 to 2.44 Å and 3 In at 2.84 Å."}, "other_spins_with_energies_over_this_lowest_form": [{"unpaired_electrons": 2, "lowest_form_eV": {"r2SCAN_in_the_smaller_cell": 0.69}, "top_of_its_path_eV": {"r2SCAN_in_the_smaller_cell": 1.33}}], "r2SCAN_as_relaxed_by_sites_in_the_supercell_eV": {"64": 1.1, "216": 0.93, "64, for the larger cell's form and saddle": 1.1}, "structures": {"about": "The cells are the host's r²SCAN ones. The atoms are those within 4.5 Å of the guest, in Å from it, as r²SCAN relaxed them. The saddle needn't lie beside the lowest form.", "space_group": "F-43m (216)", "conventional_cell_ang": [[5.907, 0.0, 0.0], [0.0, 5.907, 0.0], [0.0, 0.0, 5.907]], "supercell_ang": [[0.0, -17.722, 0.0], [-17.722, 0.0, 0.0], [0.0, 0.0, -17.722]], "lowest_form": ["As 0.00 0.00 0.00", "P -1.43 1.43 -1.44", "P 1.44 1.44 1.44", "P -1.44 -1.44 1.43", "P 1.44 -1.44 -1.44", "In 0.00 3.17 0.00", "In -3.17 0.00 0.00", "In 0.00 0.00 -3.17", "In 3.17 0.00 0.00", "In 0.00 0.00 3.17", "In 0.00 -3.17 0.00"], "highest_saddle": ["As 0.00 0.00 0.00", "P -0.83 -2.13 0.81", "P 2.13 0.83 0.81", "P -0.83 0.83 -2.14", "In 0.71 -0.71 2.65", "In 0.71 2.65 -0.72", "In -2.65 -0.71 -0.73", "P 2.14 -2.14 -2.15", "In 0.68 -0.68 -3.65", "In 3.65 -0.69 -0.69", "In 0.69 -3.65 -0.69", "In -2.26 2.26 2.26", "P -3.86 0.85 0.84", "P -0.85 3.86 0.84", "P -0.85 0.85 3.86"]}, "warnings_in_any_run_including_those_set_aside": {"cutoff_below_recommended": "The cutoff of 420 eV is below the recommended 500 eV.", "neb_end_point": "The first end point is at least 0.165 eV higher than another geometry on the same side of the energy maximum, so the barrier from this end point is underestimated.", "lost_moment": "An atom or the cell lost its initial magnetic moment.", "changed_spin": "The magnetic moment of an atom or the cell changed by 0.1 Bohr magnetons between two SCF runs.", "barrier_in_doubt": "The path is highest at an end point, so it has no barrier, to the accuracy of force_tolerance.", "neb_electronic_states": "The barrier may be based on energies from two different electronic states."}, "run_times": ["a first look at one charge, with several r²SCAN relaxations side by side, in our DFT code (65 atoms): 508 s on 16 vCPUs (AMD EPYC).", "a stretch of the search, which is many r²SCAN relaxations and elastic bands, in our DFT code, 14 runs (65 atoms): 2,213 to 7,923 s each on 16 vCPUs (AMD EPYC).", "r²SCAN single point, in our DFT code, 6 runs (65 atoms): 20 to 57 s each on 16 vCPUs (AMD EPYC).", "a stretch of the search, which is many r²SCAN relaxations and elastic bands, in our DFT code, 3 runs (217 atoms): 4,215 to 6,181 s each on 32 vCPUs (AMD EPYC).", "r²SCAN single point, at the higher cutoff and on the finer mesh, in our DFT code, 5 runs (217 atoms): 415 to 480 s each on 16 vCPUs (AMD EPYC).", "relaxations in r²SCAN and then in HSE06, in our DFT code, 2 runs (65 atoms): 259 to 277 s each on 16 vCPUs (AMD EPYC).", "elastic bands in r²SCAN and then in HSE06, with their ends' relaxations, in our DFT code, 3 runs (65 atoms): 1,536 to 2,407 s each on 16 vCPUs (AMD EPYC).", "HSE06 single point, in our DFT code (65 atoms): 227 s on 16 vCPUs (AMD EPYC).", "r²SCAN single points that test a closed shell against spin-polarised states, in our DFT code (217 atoms): 530 s on 32 vCPUs (AMD EPYC).", "r²SCAN and HSE06 single points that test a closed shell against spin-polarised states, in our DFT code, 2 runs (65 atoms): 1,662 to 1,773 s each on 16 vCPUs (AMD EPYC)."]}